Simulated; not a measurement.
{"formula": "HfVCr", "space_group": "Imma", "property": "electric field gradients and quadrupole couplings", "method": {"name": "r²SCAN", "program": "dft", "known_error": "In our tests on 74 crystals, none a known magnet or with a U, 83 quadrupole couplings lay typically 10% from the measured ones, but small ones can be far off, and in four salts with nearly degenerate d orbitals Fe's Mössbauer splittings were mostly 1.6 to 3 times too large."}, "notes": ["The gradients are for atoms at rest. Vzz is the tensor's principal value of largest size. A coupling is the size of eQVzz/h, for the isotope's tabulated quadrupole moment Q (Stone, IAEA, INDC(NDS)-0833, 2021).", "Spin–orbit coupling is left out, which can move the gradients at and beside Hf. In our tests it moved some heavy elements' by next to nothing, and Bi's in Bi₂Se₃ by over half.", "The gradients are those of the magnetic state, whose order, uneven filling of the orbitals or slight distortion can give a site a gradient or an asymmetry that the structure's symmetry forbids. Where it makes a site's atoms differ, the largest is given. An NQR line leaves out the hyperfine field of that order, which would split it.", "The remaining notes are on the crystal's structure and ground state.", "r²SCAN puts the magnetic metals Cr, Fe and Co too low in energy beside many of their compounds, so one that has been made can seem unstable, most of all where that element is among its competing phases.", "r²SCAN can give a metal moments that are too large, or that the real one lacks, and can choose the wrong order."], "caution": "Some of these results are doubtful; see the notes after them.", "structure": {"cell": {"a": 5.069, "b": 5.143, "c": 7.354}, "sites": [["Hf", "4e", 0, 0.25, 0.6259], ["V", "4a", 0, 0, 0], ["Cr", "4c", 0.25, 0.25, 0.25]], "relaxed_in": "r²SCAN", "starting_structure": "a calculated one from the Open Quantum Materials Database"}, "values": {"sites": {"Hf": {"Vzz_1e21_V_per_m2": 3.23, "asymmetry": 0.41, "isotope": "177Hf", "quadrupole_coupling_size_MHz": 264, "highest_NQR_line_MHz": 55.5}, "V": {"Vzz_1e21_V_per_m2": 0.71, "asymmetry": 0.8, "Vzz_axis": "at 69° to its shortest bond (to Cr)", "isotope": "51V", "quadrupole_coupling_size_MHz": 0.897, "highest_NQR_line_MHz": 0.179}, "Cr": {"Vzz_1e21_V_per_m2": -0.33, "asymmetry": 0.85, "isotope": "53Cr", "quadrupole_coupling_size_MHz": 1.18, "highest_NQR_line_MHz": 0.657}}}, "ground_state": {"method": "r²SCAN", "program": "dft", "energy_above_hull_meV_per_atom": 32, "magnetic_order": "antiferromagnetic"}, "notes_on_the_results": {"notes": ["By Löwdin's projections, V's d orbitals hold 3.97 electrons, and dxy + dx²−y² − (dxz + dyz)/2 − dz² is +0.05, with z along the axis of Vzz. These counts move charge from anions to cations, so they compare only between sites with like neighbours, and to about 0.03 electron. A positive imbalance makes Vzz more positive, but uneven p orbitals, which aren't counted, often outweigh it.", "At Hf and Cr, a coarser mesh of k-points may change the gradient by up to a quarter, or by 0.04 × 10²¹ V/m² where it is small.", "Where the asymmetry is near 1, Vzz's sign and axis say little.", "The remaining notes are on the crystal's structure and ground state.", "In its magnetic order, a distortion strains the crystal by up to 0.5%, which is averaged out in the structure that is given."]}, "run_times": {"this_property": ["r²SCAN single point with electric field gradients, 2 runs (6 atoms, spin-polarised): 4.6 min (1,944 k-points) and 7.7 min (16×16×16 k-mesh) on 16 vCPUs (AMD EPYC).", "r²SCAN single point (6 atoms, 10×10×10 k-mesh, spin-polarised): 2.9 min on 16 vCPUs (AMD EPYC).", "Together these used 4.1 vCPU-hours."]}}